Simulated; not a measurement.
{"material": "amorphous Ta₀.₈Y₀.₂O₂.₃ on 4H-SiC", "family": "amorphous insulators on GaN and silicon carbide", "design": {"channel": "4H-SiC", "host": "Ta", "guest": "Y", "share": 0.2, "nitrogen": 0}, "what": "one periodic stack of amorphous Ta₀.₈Y₀.₂O₂.₃ and 4H-SiC(0001), with two interfaces", "formula": "Ta24Y6C120H24O81Si120", "method": "Quenched from the melt with the learned potential PET-MAD, and partly relaxed in r²SCAN with the channel's inner planes held. The barriers use this stack's line-up, HSE06 edges for the channel, and dielectric-dependent PBE0 edges for the vibrating glass. The channel is two mirrored halves, whose backs are capped with hydrogen and face each other across a gap.", "check_against_measurements": {"summary": "Barriers for holes were compared with 18 photoemission values from three groups, mostly of simple oxides on GaN. A change of insulator within one group's values was 0.63 eV off, against 1.03 eV for predicting no change, but among the metal oxides alone it was hardly better than predicting no change. Barriers for electrons failed the same check (1.6 eV off, no better than no change), and oxynitrides, the interface's own dipole and the other properties are unchecked.", "properties": {"barrier for holes": {"bar": "missed, with an error in a change of 0.63 eV, where 0.5 was allowed and predicting no change gives 1.03", "least_change_taken_as_resolved": "0.65 eV"}}, "failed": {"barrier for electrons": "an error in a change of 1.63 eV, against a bar of 0.50 and 1.60 for predicting no change"}}, "known_limit": "Against 12 measured cases on GaN and SiC, ten of this method's conduction edges were within about 0.8 eV, as often high as low. MgO's was about 3 eV too low, and that of an oxide of Al and Ti 1.5 eV too high. So a change in the barrier for electrons between insulators was no better than predicting none.", "caveats": ["By our own rule, a cell is partly crystallised if its cations' strongest Bragg peak is over half a perfect crystal's. Glassy ones have 0.15 to 0.4 of it, and some lie between.", "The hybrid's gaps of these glasses can miss those of real films by about 2 eV either way. Silica's is 9.9 eV against a measured 8.9 (Afanas'ev and Stesmans, 2000), and MgO's barriers on GaN are 2.3 eV for holes and 0.1 for electrons, against a measured 1.2 and 2.8 (Supardan and colleagues, 2019)."], "quench_ps": 13.8, "partly_crystallised": false, "strongest_bragg_peak_of_the_cations": 0.283, "barriers_ev": {"electrons": -0.301, "holes": 2.736}, "r2scan_gap_at_one_k_point_ev": 1.641, "largest_force_left_ev_angstrom": 0.346, "structure_from_learned_potential": {"lattice_angstrom": [[9.228, 5.328, 0.0], [-9.228, 5.328, 0.0], [0.0, 0.0, 45.747]], "sites_fractional": [["Si", 0.9982, 0.5058, 0.6003], ["Si", 0.1609, 0.8307, 0.5995], ["Si", 0.0007, 0.0034, 0.5959], ["Si", 0.1682, 0.3363, 0.5988], ["Si", 0.3338, 0.6636, 0.6016], ["Si", 0.3324, 0.163, 0.5997], ["Si", 0.4996, 0.4987, 0.5981], ["Si", 0.6715, 0.8366, 0.5997], ["Si", 0.5004, 0.0033, 0.6011], ["Si", 0.6682, 0.333, 0.599], ["Si", 0.8264, 0.6619, 0.5971], ["Si", 0.8381, 0.169, 0.5985], ["C", 0.1687, 0.6676, 0.5866], ["C", 0.3313, 0.9969, 0.5861], ["C", 0.1703, 0.1701, 0.585], ["C", 0.3345, 0.5014, 0.5853], ["C", 0.5003, 0.8341, 0.5878], ["C", 0.4993, 0.3307, 0.5856], ["C", 0.664, 0.6676, 0.5847], ["C", 0.8329, 0.0011, 0.584], ["C", 0.6673, 0.1661, 0.5858], ["C", 0.8321, 0.4991, 0.5842], ["C", 0.9964, 0.8314, 0.5848], ["C", 0.0023, 0.3391, 0.5857], ["Si", 0.1674, 0.6667, 0.5448], ["Si", 0.3331, 0.9992, 0.5445], ["Si", 0.168, 0.1679, 0.5439], ["Si", 0.3334, 0.5007, 0.5441], ["Si", 0.4997, 0.8334, 0.5452], ["Si", 0.4996, 0.3325, 0.5442], ["Si", 0.6661, 0.6671, 0.5438], ["Si", 0.8325, 0.9999, 0.5435], ["Si", 0.6665, 0.1663, 0.5444], ["Si", 0.8332, 0.4994, 0.5437], ["Si", 0.9994, 0.8326, 0.5437], ["Si", 0.0004, 0.3349, 0.5444], ["C", 0.1667, 0.5, 0.5304], ["C", 0.3333, 0.8333, 0.5304], ["C", 0.1667, 1.0, 0.5304], ["C", 0.3333, 0.3333, 0.5304], ["C", 0.5, 0.6667, 0.5304], ["C", 0.5, 0.1667, 0.5304], ["C", 0.6667, 0.5, 0.5304], ["C", 0.8333, 0.8333, 0.5304], ["C", 0.6667, 1.0, 0.5304], ["C", 0.8333, 0.3333, 0.5304], ["C", 0.0, 0.6667, 0.5304], ["C", 0.0, 0.1667, 0.5304], ["Si", 0.1667, 0.5, 0.489], ["Si", 0.3333, 0.8333, 0.489], ["Si", 0.1667, 1.0, 0.489], ["Si", 0.3333, 0.3333, 0.489], ["Si", 0.5, 0.6667, 0.489], ["Si", 0.5, 0.1667, 0.489], ["Si", 0.6667, 0.5, 0.489], ["Si", 0.8333, 0.8333, 0.489], ["Si", 0.6667, 1.0, 0.489], ["Si", 0.8333, 0.3333, 0.489], ["Si", 0.0, 0.6667, 0.489], ["Si", 0.0, 0.1667, 0.489], ["C", 0.1667, 0.6667, 0.4752], ["C", 0.3333, 0.0, 0.4752], ["C", 0.1667, 0.1667, 0.4752], ["C", 0.3333, 0.5, 0.4752], ["C", 0.5, 0.8333, 0.4752], ["C", 0.5, 0.3333, 0.4752], ["C", 0.6667, 0.6667, 0.4752], ["C", 0.8333, 0.0, 0.4752], ["C", 0.6667, 0.1667, 0.4752], ["C", 0.8333, 0.5, 0.4752], ["C", 0.0, 0.8333, 0.4752], ["C", 0.0, 0.3333, 0.4752], ["Si", 0.1667, 0.6667, 0.4339], ["Si", 0.3333, 0.0, 0.4339], ["Si", 0.1667, 0.1667, 0.4339], ["Si", 0.3333, 0.5, 0.4339], ["Si", 0.5, 0.8333, 0.4339], ["Si", 0.5, 0.3333, 0.4339], ["Si", 0.6667, 0.6667, 0.4339], ["Si", 0.8333, 0.0, 0.4339], ["Si", 0.6667, 0.1667, 0.4339], ["Si", 0.8333, 0.5, 0.4339], ["Si", 0.0, 0.8333, 0.4339], ["Si", 0.0, 0.3333, 0.4339], ["C", 1.0, 0.5, 0.4203], ["C", 0.1667, 0.8333, 0.4203], ["C", 0.0, 0.0, 0.4203], ["C", 0.1667, 0.3333, 0.4203], ["C", 0.3333, 0.6667, 0.4203], ["C", 0.3333, 0.1667, 0.4203], ["C", 0.5, 0.5, 0.4203], ["C", 0.6667, 0.8333, 0.4203], ["C", 0.5, 1.0, 0.4203], ["C", 0.6667, 0.3333, 0.4203], ["C", 0.8333, 0.6667, 0.4203], ["C", 0.8333, 0.1667, 0.4203], ["Si", 1.0, 0.5, 0.3789], ["Si", 0.1667, 0.8333, 0.3789], ["Si", 0.0, 0.0, 0.3789], ["Si", 0.1667, 0.3333, 0.3789], ["Si", 0.3333, 0.6667, 0.3789], ["Si", 0.3333, 0.1667, 0.3789], ["Si", 0.5, 0.5, 0.3789], ["Si", 0.6667, 0.8333, 0.3789], ["Si", 0.5, 1.0, 0.3789], ["Si", 0.6667, 0.3333, 0.3789], ["Si", 0.8333, 0.6667, 0.3789], ["Si", 0.8333, 0.1667, 0.3789], ["C", 0.1667, 0.6667, 0.3651], ["C", 0.3333, 0.0, 0.3651], ["C", 0.1667, 0.1667, 0.3651], ["C", 0.3333, 0.5, 0.3651], ["C", 0.5, 0.8333, 0.3651], ["C", 0.5, 0.3333, 0.3651], ["C", 0.6667, 0.6667, 0.3651], ["C", 0.8333, 0.0, 0.3651], ["C", 0.6667, 0.1667, 0.3651], ["C", 0.8333, 0.5, 0.3651], ["C", 0.0, 0.8333, 0.3651], ["C", 0.0, 0.3333, 0.3651], ["H", 0.1667, 0.6667, 0.3417], ["H", 0.3333, 0.0, 0.3417], ["H", 0.1667, 0.1667, 0.3417], ["H", 0.3333, 0.5, 0.3417], ["H", 0.5, 0.8333, 0.3417], ["H", 0.5, 0.3333, 0.3417], ["H", 0.6667, 0.6667, 0.3417], ["H", 0.8333, 0.0, 0.3417], ["H", 0.6667, 0.1667, 0.3417], ["H", 0.8333, 0.5, 0.3417], ["H", 0.0, 0.8333, 0.3417], ["H", 0.0, 0.3333, 0.3417], ["Si", 0.9965, 0.5004, 0.9987], ["Si", 0.1678, 0.8296, 0.9991], ["Si", 0.9979, 0.0028, 0.0006], ["Si", 0.1638, 0.3341, 0.9993], ["Si", 0.3334, 0.667, 0.9982], ["Si", 0.331, 0.1654, 0.9993], ["Si", 0.5009, 0.5024, 0.9993], ["Si", 0.6648, 0.8314, 0.0003], ["Si", 0.5029, 0.9972, 0.9976], ["Si", 0.664, 0.3355, 0.9988], ["Si", 0.8366, 0.6701, 0.9984], ["Si", 0.8314, 0.169, 0.0013], ["C", 0.1656, 0.6639, 0.0132], ["C", 0.3357, 0.9995, 0.0121], ["C", 0.1656, 0.1684, 0.0135], ["C", 0.3317, 0.4997, 0.0128], ["C", 0.4989, 0.8321, 0.0134], ["C", 0.4968, 0.3327, 0.0133], ["C", 0.6684, 0.6676, 0.0133], ["C", 0.831, 0.0003, 0.0139], ["C", 0.6637, 0.1668, 0.0129], ["C", 0.8322, 0.5012, 0.0133], ["C", 0.0025, 0.8369, 0.013], ["C", 0.9992, 0.3352, 0.0137], ["Si", 0.1663, 0.666, 0.0545], ["Si", 0.3343, 0.9999, 0.0541], ["Si", 0.1669, 0.1673, 0.0549], ["Si", 0.3328, 0.4999, 0.0544], ["Si", 0.4993, 0.833, 0.0546], ["Si", 0.4994, 0.3332, 0.0545], ["Si", 0.6671, 0.6666, 0.0546], ["Si", 0.8328, 0.9997, 0.0552], ["Si", 0.6655, 0.1666, 0.0545], ["Si", 0.8333, 0.5003, 0.0544], ["Si", 0.0004, 0.8337, 0.0545], ["Si", 0.0002, 0.3343, 0.0549], ["C", 0.1667, 0.5, 0.0687], ["C", 0.3333, 0.8333, 0.0687], ["C", 0.1667, 1.0, 0.0687], ["C", 0.3333, 0.3333, 0.0687], ["C", 0.5, 0.6667, 0.0687], ["C", 0.5, 0.1667, 0.0687], ["C", 0.6667, 0.5, 0.0687], ["C", 0.8333, 0.8333, 0.0687], ["C", 0.6667, 1.0, 0.0687], ["C", 0.8333, 0.3333, 0.0687], ["C", 0.0, 0.6667, 0.0687], ["C", 0.0, 0.1667, 0.0687], ["Si", 0.1667, 0.5, 0.1101], ["Si", 0.3333, 0.8333, 0.1101], ["Si", 0.1667, 1.0, 0.1101], ["Si", 0.3333, 0.3333, 0.1101], ["Si", 0.5, 0.6667, 0.1101], ["Si", 0.5, 0.1667, 0.1101], ["Si", 0.6667, 0.5, 0.1101], ["Si", 0.8333, 0.8333, 0.1101], ["Si", 0.6667, 1.0, 0.1101], ["Si", 0.8333, 0.3333, 0.1101], ["Si", 0.0, 0.6667, 0.1101], ["Si", 0.0, 0.1667, 0.1101], ["C", 0.1667, 0.6667, 0.1239], ["C", 0.3333, 0.0, 0.1239], ["C", 0.1667, 0.1667, 0.1239], ["C", 0.3333, 0.5, 0.1239], ["C", 0.5, 0.8333, 0.1239], ["C", 0.5, 0.3333, 0.1239], ["C", 0.6667, 0.6667, 0.1239], ["C", 0.8333, 0.0, 0.1239], ["C", 0.6667, 0.1667, 0.1239], ["C", 0.8333, 0.5, 0.1239], ["C", 0.0, 0.8333, 0.1239], ["C", 0.0, 0.3333, 0.1239], ["Si", 0.1667, 0.6667, 0.1651], ["Si", 0.3333, 0.0, 0.1651], ["Si", 0.1667, 0.1667, 0.1651], ["Si", 0.3333, 0.5, 0.1651], ["Si", 0.5, 0.8333, 0.1651], ["Si", 0.5, 0.3333, 0.1651], ["Si", 0.6667, 0.6667, 0.1651], ["Si", 0.8333, 0.0, 0.1651], ["Si", 0.6667, 0.1667, 0.1651], ["Si", 0.8333, 0.5, 0.1651], ["Si", 0.0, 0.8333, 0.1651], ["Si", 0.0, 0.3333, 0.1651], ["C", 1.0, 0.5, 0.1788], ["C", 0.1667, 0.8333, 0.1788], ["C", 0.0, 0.0, 0.1788], ["C", 0.1667, 0.3333, 0.1788], ["C", 0.3333, 0.6667, 0.1788], ["C", 0.3333, 0.1667, 0.1788], ["C", 0.5, 0.5, 0.1788], ["C", 0.6667, 0.8333, 0.1788], ["C", 0.5, 1.0, 0.1788], ["C", 0.6667, 0.3333, 0.1788], ["C", 0.8333, 0.6667, 0.1788], ["C", 0.8333, 0.1667, 0.1788], ["Si", 1.0, 0.5, 0.2202], ["Si", 0.1667, 0.8333, 0.2202], ["Si", 0.0, 0.0, 0.2202], ["Si", 0.1667, 0.3333, 0.2202], ["Si", 0.3333, 0.6667, 0.2202], ["Si", 0.3333, 0.1667, 0.2202], ["Si", 0.5, 0.5, 0.2202], ["Si", 0.6667, 0.8333, 0.2202], ["Si", 0.5, 1.0, 0.2202], ["Si", 0.6667, 0.3333, 0.2202], ["Si", 0.8333, 0.6667, 0.2202], ["Si", 0.8333, 0.1667, 0.2202], ["C", 0.1667, 0.6667, 0.2339], ["C", 0.3333, 0.0, 0.2339], ["C", 0.1667, 0.1667, 0.2339], ["C", 0.3333, 0.5, 0.2339], ["C", 0.5, 0.8333, 0.2339], ["C", 0.5, 0.3333, 0.2339], ["C", 0.6667, 0.6667, 0.2339], ["C", 0.8333, 0.0, 0.2339], ["C", 0.6667, 0.1667, 0.2339], ["C", 0.8333, 0.5, 0.2339], ["C", 0.0, 0.8333, 0.2339], ["C", 0.0, 0.3333, 0.2339], ["H", 0.1667, 0.6667, 0.2573], ["H", 0.3333, 0.0, 0.2573], ["H", 0.1667, 0.1667, 0.2573], ["H", 0.3333, 0.5, 0.2573], ["H", 0.5, 0.8333, 0.2573], ["H", 0.5, 0.3333, 0.2573], ["H", 0.6667, 0.6667, 0.2573], ["H", 0.8333, 0.0, 0.2573], ["H", 0.6667, 0.1667, 0.2573], ["H", 0.8333, 0.5, 0.2573], ["H", 0.0, 0.8333, 0.2573], ["H", 0.0, 0.3333, 0.2573], ["O", 0.8983, 0.8271, 0.8141], ["Ta", 0.9364, 0.8622, 0.7665], ["O", 0.5773, 0.1277, 0.6967], ["O", 0.7887, 0.2772, 0.8588], ["O", 0.6607, 0.8359, 0.9643], ["O", 0.5793, 0.6974, 0.8334], ["O", 0.2421, 0.7138, 0.8017], ["O", 0.3372, 0.6502, 0.6379], ["O", 0.9979, 0.0204, 0.9641], ["O", 0.3155, 0.6473, 0.6943], ["O", 0.7289, 0.5978, 0.852], ["Ta", 0.1902, 0.2859, 0.8821], ["O", 0.8147, 0.9012, 0.8651], ["Y", 0.8057, 0.2771, 0.669], ["O", 0.0855, 0.1274, 0.8471], ["O", 0.1095, 0.1344, 0.9119], ["Ta", 0.9157, 0.0056, 0.8309], ["O", 0.6079, 0.6005, 0.6908], ["O", 0.4813, 0.185, 0.7568], ["O", 0.7144, 0.0767, 0.7579], ["O", 0.7462, 0.6554, 0.9069], ["O", 0.2708, 0.3633, 0.6946], ["Ta", 0.6741, 0.7165, 0.8791], ["O", 0.9965, 0.5446, 0.8979], ["O", 0.815, 0.5089, 0.679], ["O", 0.8115, 0.5429, 0.7892], ["O", 0.3421, 0.9012, 0.6829], ["Ta", 0.402, 0.4638, 0.7729], ["O", 0.579, 0.4766, 0.7458], ["O", 0.2939, 0.4419, 0.9086], ["Ta", 0.6332, 0.4828, 0.6629], ["O", 0.3118, 0.0422, 0.9062], ["O", 0.3251, 0.6887, 0.8592], ["O", 0.8013, 0.0118, 0.9196], ["O", 0.004, 0.306, 0.9094], ["O", 0.1805, 0.3524, 0.6344], ["O", 0.005, 0.2183, 0.7385], ["O", 0.0237, 0.1118, 0.6884], ["O", 0.6594, 0.3425, 0.9636], ["O", 0.3309, 0.1413, 0.6355], ["Ta", 0.3972, 0.0962, 0.671], ["O", 0.8052, 0.6387, 0.6327], ["O", 0.037, 0.4029, 0.6812], ["O", 0.5402, 0.4466, 0.7998], ["O", 0.1263, 0.8161, 0.635], ["Ta", 0.7053, 0.6308, 0.8132], ["O", 0.0828, 0.0077, 0.7426], ["O", 0.6897, 0.8481, 0.6358], ["O", 0.5931, 0.3325, 0.9081], ["O", 0.1153, 0.3867, 0.8565], ["Ta", 0.6579, 0.3775, 0.7672], ["Ta", 0.6324, 0.6898, 0.7287], ["O", 0.3354, 0.53, 0.8033], ["Y", 0.5185, 0.8502, 0.6685], ["Ta", 0.9065, 0.1949, 0.7719], ["O", 0.0419, 0.7696, 0.7743], ["Ta", 0.2457, 0.7439, 0.7174], ["O", 0.5531, 0.7622, 0.9034], ["O", 0.496, 0.135, 0.8503], ["O", 0.8416, 0.7778, 0.7308], ["O", 0.8395, 0.1722, 0.9654], ["Ta", 0.4929, 0.1475, 0.8918], ["O", 0.0021, 0.0183, 0.6309], ["O", 0.9893, 0.528, 0.6356], ["Ta", 0.6086, 0.9146, 0.9326], ["O", 0.6725, 0.3363, 0.6347], ["O", 0.9977, 0.5516, 0.8306], ["O", 0.3993, 0.9064, 0.7384], ["O", 0.7455, 0.3244, 0.7394], ["O", 0.5365, 0.9327, 0.8214], ["O", 0.7475, 0.0345, 0.6785], ["O", 0.2681, 0.1, 0.698], ["O", 0.5003, 0.0137, 0.6373], ["O", 0.9051, 0.8203, 0.6732], ["Ta", 0.9768, 0.4401, 0.8637], ["O", 0.8299, 0.1211, 0.8193], ["O", 0.9804, 0.3905, 0.7827], ["O", 0.9909, 0.4965, 0.9624], ["O", 0.502, 0.5065, 0.9641], ["O", 0.9577, 0.0484, 0.7859], ["Y", 0.1691, 0.5307, 0.9327], ["O", 0.5206, 0.9851, 0.9615], ["Ta", 0.218, 0.4642, 0.6693], ["Y", 0.8098, 0.5058, 0.9342], ["O", 0.7083, 0.7406, 0.7756], ["O", 0.5089, 0.4951, 0.6337], ["O", 0.8503, 0.6781, 0.9632], ["O", 0.6656, 0.2459, 0.799], ["O", 0.1443, 0.3264, 0.9624], ["Ta", 0.0544, 0.6032, 0.7884], ["O", 0.3528, 0.2799, 0.8756], ["O", 0.4389, 0.6133, 0.7475], ["O", 0.6039, 0.8284, 0.7131], ["O", 0.1407, 0.6205, 0.7482], ["O", 0.3334, 0.6667, 0.9626], ["Ta", 0.9704, 0.1663, 0.938], ["O", 0.3144, 0.1587, 0.9631], ["O", 0.1705, 0.8227, 0.9638], ["O", 0.8548, 0.1723, 0.6336], ["O", 0.0821, 0.7198, 0.6969], ["Ta", 0.5656, 0.0933, 0.7375], ["Y", 0.1412, 0.9647, 0.938], ["Ta", 0.6505, 0.1352, 0.8302], ["O", 0.5118, 0.3062, 0.6789], ["Ta", 0.8785, 0.9814, 0.6631], ["O", 0.5755, 0.0387, 0.9036], ["Y", 0.4161, 0.3473, 0.9333], ["Ta", 0.9739, 0.6901, 0.662], ["O", 0.2668, 0.2968, 0.7548], ["Ta", 0.1627, 0.179, 0.7188], ["Ta", 0.4021, 0.7207, 0.825]]}, "structure_after_r2scan": {"lattice_angstrom": [[9.228, 5.328, 0.0], [-9.228, 5.328, 0.0], [0.0, 0.0, 45.747]], "sites_fractional": [["Si", 0.9988, 0.5057, 0.6003], ["Si", 0.162, 0.8311, 0.5995], ["Si", 0.002, 0.0036, 0.5962], ["Si", 0.1681, 0.336, 0.5987], ["Si", 0.3338, 0.6639, 0.6014], ["Si", 0.3331, 0.1639, 0.5996], ["Si", 0.4998, 0.4988, 0.5982], ["Si", 0.6719, 0.8363, 0.5998], ["Si", 0.5009, 0.0039, 0.6013], ["Si", 0.669, 0.3335, 0.5988], ["Si", 0.8269, 0.662, 0.5969], ["Si", 0.8393, 0.1678, 0.5987], ["C", 0.1691, 0.6678, 0.5866], ["C", 0.3319, 0.9976, 0.5863], ["C", 0.1708, 0.1703, 0.5851], ["C", 0.3348, 0.5013, 0.5854], ["C", 0.5009, 0.8346, 0.5882], ["C", 0.4999, 0.3312, 0.5857], ["C", 0.6643, 0.6675, 0.5849], ["C", 0.8339, 0.0005, 0.5841], ["C", 0.6685, 0.1662, 0.5862], ["C", 0.8328, 0.4994, 0.5843], ["C", 0.9971, 0.8317, 0.585], ["C", 0.0019, 0.3384, 0.5858], ["Si", 0.1674, 0.6667, 0.5447], ["Si", 0.3332, 0.9992, 0.5445], ["Si", 0.1681, 0.168, 0.5438], ["Si", 0.3335, 0.5005, 0.5441], ["Si", 0.4999, 0.8335, 0.5451], ["Si", 0.4997, 0.3325, 0.5442], ["Si", 0.6661, 0.6671, 0.5437], ["Si", 0.8327, 0.9998, 0.5435], ["Si", 0.6668, 0.1663, 0.5445], ["Si", 0.8334, 0.4994, 0.5436], ["Si", 0.9993, 0.8326, 0.5437], ["Si", 0.0003, 0.3348, 0.5443], ["C", 0.1667, 0.5, 0.5304], ["C", 0.3333, 0.8333, 0.5304], ["C", 0.1667, 1.0, 0.5304], ["C", 0.3333, 0.3333, 0.5304], ["C", 0.5, 0.6667, 0.5304], ["C", 0.5, 0.1667, 0.5304], ["C", 0.6667, 0.5, 0.5304], ["C", 0.8333, 0.8333, 0.5304], ["C", 0.6667, 1.0, 0.5304], ["C", 0.8333, 0.3333, 0.5304], ["C", 0.0, 0.6667, 0.5304], ["C", 0.0, 0.1667, 0.5304], ["Si", 0.1667, 0.5, 0.489], ["Si", 0.3333, 0.8333, 0.489], ["Si", 0.1667, 1.0, 0.489], ["Si", 0.3333, 0.3333, 0.489], ["Si", 0.5, 0.6667, 0.489], ["Si", 0.5, 0.1667, 0.489], ["Si", 0.6667, 0.5, 0.489], ["Si", 0.8333, 0.8333, 0.489], ["Si", 0.6667, 1.0, 0.489], ["Si", 0.8333, 0.3333, 0.489], ["Si", 0.0, 0.6667, 0.489], ["Si", 0.0, 0.1667, 0.489], ["C", 0.1667, 0.6667, 0.4752], ["C", 0.3333, 0.0, 0.4752], ["C", 0.1667, 0.1667, 0.4752], ["C", 0.3333, 0.5, 0.4752], ["C", 0.5, 0.8333, 0.4752], ["C", 0.5, 0.3333, 0.4752], ["C", 0.6667, 0.6667, 0.4752], ["C", 0.8333, 0.0, 0.4752], ["C", 0.6667, 0.1667, 0.4752], ["C", 0.8333, 0.5, 0.4752], ["C", 0.0, 0.8333, 0.4752], ["C", 0.0, 0.3333, 0.4752], ["Si", 0.1667, 0.6667, 0.4339], ["Si", 0.3333, 0.0, 0.4339], ["Si", 0.1667, 0.1667, 0.4339], ["Si", 0.3333, 0.5, 0.4339], ["Si", 0.5, 0.8333, 0.4339], ["Si", 0.5, 0.3333, 0.4339], ["Si", 0.6667, 0.6667, 0.4339], ["Si", 0.8333, 0.0, 0.4339], ["Si", 0.6667, 0.1667, 0.4339], ["Si", 0.8333, 0.5, 0.4339], ["Si", 0.0, 0.8333, 0.4339], ["Si", 0.0, 0.3333, 0.4339], ["C", 1.0, 0.5, 0.4203], ["C", 0.1667, 0.8333, 0.4203], ["C", 0.0, 0.0, 0.4203], ["C", 0.1667, 0.3333, 0.4203], ["C", 0.3333, 0.6667, 0.4203], ["C", 0.3333, 0.1667, 0.4203], ["C", 0.5, 0.5, 0.4203], ["C", 0.6667, 0.8333, 0.4203], ["C", 0.5, 1.0, 0.4203], ["C", 0.6667, 0.3333, 0.4203], ["C", 0.8333, 0.6667, 0.4203], ["C", 0.8333, 0.1667, 0.4203], ["Si", 1.0, 0.5, 0.3789], ["Si", 0.1667, 0.8333, 0.3789], ["Si", 0.0, 0.0, 0.3789], ["Si", 0.1667, 0.3333, 0.3789], ["Si", 0.3333, 0.6667, 0.3789], ["Si", 0.3333, 0.1667, 0.3789], ["Si", 0.5, 0.5, 0.3789], ["Si", 0.6667, 0.8333, 0.3789], ["Si", 0.5, 1.0, 0.3789], ["Si", 0.6667, 0.3333, 0.3789], ["Si", 0.8333, 0.6667, 0.3789], ["Si", 0.8333, 0.1667, 0.3789], ["C", 0.1667, 0.6667, 0.3651], ["C", 0.3333, 0.0, 0.3651], ["C", 0.1667, 0.1667, 0.3651], ["C", 0.3333, 0.5, 0.3651], ["C", 0.5, 0.8333, 0.3651], ["C", 0.5, 0.3333, 0.3651], ["C", 0.6667, 0.6667, 0.3651], ["C", 0.8333, 0.0, 0.3651], ["C", 0.6667, 0.1667, 0.3651], ["C", 0.8333, 0.5, 0.3651], ["C", 0.0, 0.8333, 0.3651], ["C", 0.0, 0.3333, 0.3651], ["H", 0.1667, 0.6667, 0.3417], ["H", 0.3333, 0.0, 0.3417], ["H", 0.1667, 0.1667, 0.3417], ["H", 0.3333, 0.5, 0.3417], ["H", 0.5, 0.8333, 0.3417], ["H", 0.5, 0.3333, 0.3417], ["H", 0.6667, 0.6667, 0.3417], ["H", 0.8333, 0.0, 0.3417], ["H", 0.6667, 0.1667, 0.3417], ["H", 0.8333, 0.5, 0.3417], ["H", 0.0, 0.8333, 0.3417], ["H", 0.0, 0.3333, 0.3417], ["Si", 0.9962, 0.4971, 0.9997], ["Si", 0.1656, 0.8281, 0.999], ["Si", 0.9978, 0.9987, 0.0006], ["Si", 0.1614, 0.3289, 0.0], ["Si", 0.3327, 0.6646, 0.9987], ["Si", 0.3283, 0.1618, 0.9994], ["Si", 0.4986, 0.498, 0.9995], ["Si", 0.665, 0.8285, 0.0023], ["Si", 0.501, 0.9937, 0.9988], ["Si", 0.6626, 0.3314, 0.9995], ["Si", 0.8329, 0.6649, 0.9993], ["Si", 0.8288, 0.1627, 0.0013], ["C", 0.165, 0.6626, 0.0132], ["C", 0.3338, 0.9965, 0.0122], ["C", 0.1639, 0.1648, 0.0138], ["C", 0.3297, 0.4964, 0.0127], ["C", 0.4978, 0.8289, 0.0141], ["C", 0.4957, 0.3294, 0.0134], ["C", 0.6658, 0.663, 0.0139], ["C", 0.8317, 0.9977, 0.0144], ["C", 0.6633, 0.1636, 0.0131], ["C", 0.8313, 0.4976, 0.0137], ["C", 0.9999, 0.8328, 0.0131], ["C", 0.9965, 0.3304, 0.0136], ["Si", 0.1663, 0.6659, 0.0545], ["Si", 0.3339, 0.9994, 0.0542], ["Si", 0.1664, 0.1666, 0.055], ["Si", 0.3324, 0.4992, 0.0545], ["Si", 0.4989, 0.8323, 0.0551], ["Si", 0.499, 0.3324, 0.0546], ["Si", 0.6665, 0.6655, 0.055], ["Si", 0.8333, 0.9996, 0.0554], ["Si", 0.6657, 0.1661, 0.0547], ["Si", 0.833, 0.4997, 0.0548], ["Si", 0.0, 0.8332, 0.0546], ["Si", 0.9995, 0.3332, 0.055], ["C", 0.1667, 0.5, 0.0687], ["C", 0.3333, 0.8333, 0.0687], ["C", 0.1667, 1.0, 0.0687], ["C", 0.3333, 0.3333, 0.0687], ["C", 0.5, 0.6667, 0.0687], ["C", 0.5, 0.1667, 0.0687], ["C", 0.6667, 0.5, 0.0687], ["C", 0.8333, 0.8333, 0.0687], ["C", 0.6667, 1.0, 0.0687], ["C", 0.8333, 0.3333, 0.0687], ["C", 0.0, 0.6667, 0.0687], ["C", 0.0, 0.1667, 0.0687], ["Si", 0.1667, 0.5, 0.1101], ["Si", 0.3333, 0.8333, 0.1101], ["Si", 0.1667, 1.0, 0.1101], ["Si", 0.3333, 0.3333, 0.1101], ["Si", 0.5, 0.6667, 0.1101], ["Si", 0.5, 0.1667, 0.1101], ["Si", 0.6667, 0.5, 0.1101], ["Si", 0.8333, 0.8333, 0.1101], ["Si", 0.6667, 1.0, 0.1101], ["Si", 0.8333, 0.3333, 0.1101], ["Si", 0.0, 0.6667, 0.1101], ["Si", 0.0, 0.1667, 0.1101], ["C", 0.1667, 0.6667, 0.1239], ["C", 0.3333, 0.0, 0.1239], ["C", 0.1667, 0.1667, 0.1239], ["C", 0.3333, 0.5, 0.1239], ["C", 0.5, 0.8333, 0.1239], ["C", 0.5, 0.3333, 0.1239], ["C", 0.6667, 0.6667, 0.1239], ["C", 0.8333, 0.0, 0.1239], ["C", 0.6667, 0.1667, 0.1239], ["C", 0.8333, 0.5, 0.1239], ["C", 0.0, 0.8333, 0.1239], ["C", 0.0, 0.3333, 0.1239], ["Si", 0.1667, 0.6667, 0.1651], ["Si", 0.3333, 0.0, 0.1651], ["Si", 0.1667, 0.1667, 0.1651], ["Si", 0.3333, 0.5, 0.1651], ["Si", 0.5, 0.8333, 0.1651], ["Si", 0.5, 0.3333, 0.1651], ["Si", 0.6667, 0.6667, 0.1651], ["Si", 0.8333, 0.0, 0.1651], ["Si", 0.6667, 0.1667, 0.1651], ["Si", 0.8333, 0.5, 0.1651], ["Si", 0.0, 0.8333, 0.1651], ["Si", 0.0, 0.3333, 0.1651], ["C", 1.0, 0.5, 0.1788], ["C", 0.1667, 0.8333, 0.1788], ["C", 0.0, 0.0, 0.1788], ["C", 0.1667, 0.3333, 0.1788], ["C", 0.3333, 0.6667, 0.1788], ["C", 0.3333, 0.1667, 0.1788], ["C", 0.5, 0.5, 0.1788], ["C", 0.6667, 0.8333, 0.1788], ["C", 0.5, 1.0, 0.1788], ["C", 0.6667, 0.3333, 0.1788], ["C", 0.8333, 0.6667, 0.1788], ["C", 0.8333, 0.1667, 0.1788], ["Si", 1.0, 0.5, 0.2202], ["Si", 0.1667, 0.8333, 0.2202], ["Si", 0.0, 0.0, 0.2202], ["Si", 0.1667, 0.3333, 0.2202], ["Si", 0.3333, 0.6667, 0.2202], ["Si", 0.3333, 0.1667, 0.2202], ["Si", 0.5, 0.5, 0.2202], ["Si", 0.6667, 0.8333, 0.2202], ["Si", 0.5, 1.0, 0.2202], ["Si", 0.6667, 0.3333, 0.2202], ["Si", 0.8333, 0.6667, 0.2202], ["Si", 0.8333, 0.1667, 0.2202], ["C", 0.1667, 0.6667, 0.2339], ["C", 0.3333, 0.0, 0.2339], ["C", 0.1667, 0.1667, 0.2339], ["C", 0.3333, 0.5, 0.2339], ["C", 0.5, 0.8333, 0.2339], ["C", 0.5, 0.3333, 0.2339], ["C", 0.6667, 0.6667, 0.2339], ["C", 0.8333, 0.0, 0.2339], ["C", 0.6667, 0.1667, 0.2339], ["C", 0.8333, 0.5, 0.2339], ["C", 0.0, 0.8333, 0.2339], ["C", 0.0, 0.3333, 0.2339], ["H", 0.1667, 0.6667, 0.2573], ["H", 0.3333, 0.0, 0.2573], ["H", 0.1667, 0.1667, 0.2573], ["H", 0.3333, 0.5, 0.2573], ["H", 0.5, 0.8333, 0.2573], ["H", 0.5, 0.3333, 0.2573], ["H", 0.6667, 0.6667, 0.2573], ["H", 0.8333, 0.0, 0.2573], ["H", 0.6667, 0.1667, 0.2573], ["H", 0.8333, 0.5, 0.2573], ["H", 0.0, 0.8333, 0.2573], ["H", 0.0, 0.3333, 0.2573], ["O", 0.9096, 0.8519, 0.8141], ["Ta", 0.9512, 0.8833, 0.7648], ["O", 0.584, 0.1358, 0.6983], ["O", 0.7877, 0.2724, 0.8614], ["O", 0.6677, 0.8337, 0.9663], ["O", 0.584, 0.7171, 0.8192], ["O", 0.2376, 0.7276, 0.8039], ["O", 0.336, 0.6516, 0.638], ["O", 0.9999, 0.0136, 0.9639], ["O", 0.3133, 0.6488, 0.6948], ["O", 0.7303, 0.6586, 0.8568], ["Ta", 0.1985, 0.2846, 0.8816], ["O", 0.805, 0.9484, 0.8594], ["Y", 0.8085, 0.2809, 0.6678], ["O", 0.0959, 0.1455, 0.8446], ["O", 0.1092, 0.1314, 0.9106], ["Ta", 0.9259, 0.0358, 0.8265], ["O", 0.6167, 0.6003, 0.6912], ["O", 0.4978, 0.1983, 0.7566], ["O", 0.7051, 0.0625, 0.7576], ["O", 0.8917, 0.7819, 0.9074], ["O", 0.277, 0.3735, 0.6935], ["Ta", 0.7527, 0.7957, 0.8875], ["O", 0.0032, 0.5465, 0.899], ["O", 0.8184, 0.5109, 0.6791], ["O", 0.8257, 0.5501, 0.7906], ["O", 0.3482, 0.9082, 0.6847], ["Ta", 0.4115, 0.4741, 0.7745], ["O", 0.6024, 0.4873, 0.7454], ["O", 0.2895, 0.4288, 0.9107], ["Ta", 0.637, 0.4849, 0.6623], ["O", 0.3343, 0.0624, 0.9108], ["O", 0.3594, 0.7064, 0.8586], ["O", 0.8069, 0.9886, 0.9183], ["O", 0.9922, 0.2986, 0.9111], ["O", 0.1765, 0.3509, 0.6345], ["O", 0.0129, 0.2346, 0.7372], ["O", 0.0248, 0.1122, 0.6887], ["O", 0.6608, 0.3366, 0.9641], ["O", 0.3332, 0.146, 0.6357], ["Ta", 0.4017, 0.1021, 0.6706], ["O", 0.8054, 0.6377, 0.6328], ["O", 0.0371, 0.4031, 0.682], ["O", 0.5588, 0.4646, 0.8], ["O", 0.1312, 0.8181, 0.6353], ["Ta", 0.7165, 0.6591, 0.814], ["O", 0.1072, 0.0315, 0.7435], ["O", 0.69, 0.8485, 0.6361], ["O", 0.6109, 0.3419, 0.9081], ["O", 0.126, 0.3998, 0.8593], ["Ta", 0.6715, 0.3874, 0.7687], ["Ta", 0.6481, 0.6969, 0.7284], ["O", 0.3255, 0.5278, 0.8032], ["Y", 0.5193, 0.851, 0.6683], ["Ta", 0.8988, 0.2181, 0.7677], ["O", 0.0456, 0.7827, 0.7747], ["Ta", 0.2443, 0.7481, 0.7171], ["O", 0.5798, 0.7508, 0.9083], ["O", 0.4973, 0.1227, 0.8532], ["O", 0.858, 0.8096, 0.7282], ["O", 0.8306, 0.1515, 0.9647], ["Ta", 0.511, 0.1513, 0.894], ["O", 0.0075, 0.0205, 0.6312], ["O", 0.9911, 0.5262, 0.6359], ["Ta", 0.6134, 0.9099, 0.9356], ["O", 0.674, 0.3365, 0.6348], ["O", 0.9983, 0.5533, 0.8325], ["O", 0.3938, 0.9046, 0.7407], ["O", 0.7787, 0.3197, 0.7475], ["O", 0.5412, 0.9431, 0.8189], ["O", 0.7473, 0.0366, 0.6791], ["O", 0.2736, 0.1092, 0.6974], ["O", 0.5008, 0.0158, 0.6377], ["O", 0.9076, 0.8241, 0.672], ["Ta", 0.9776, 0.4395, 0.8649], ["O", 0.8402, 0.1542, 0.8151], ["O", 0.9989, 0.408, 0.7839], ["O", 0.9923, 0.4907, 0.9633], ["O", 0.4988, 0.4993, 0.9641], ["O", 0.9496, 0.0621, 0.7823], ["Y", 0.1711, 0.5235, 0.9334], ["O", 0.5206, 0.978, 0.963], ["Ta", 0.2167, 0.4693, 0.6681], ["Y", 0.8201, 0.4995, 0.9364], ["O", 0.7358, 0.7447, 0.7735], ["O", 0.5082, 0.4957, 0.6341], ["O", 0.8394, 0.6647, 0.964], ["O", 0.6542, 0.2616, 0.803], ["O", 0.1361, 0.317, 0.9629], ["Ta", 0.052, 0.6106, 0.789], ["O", 0.3623, 0.282, 0.876], ["O", 0.4657, 0.6332, 0.7513], ["O", 0.6035, 0.8242, 0.7122], ["O", 0.1413, 0.6314, 0.7491], ["O", 0.3343, 0.6654, 0.9629], ["Ta", 0.9732, 0.1609, 0.9382], ["O", 0.3083, 0.1553, 0.9637], ["O", 0.1641, 0.8227, 0.9636], ["O", 0.8576, 0.1666, 0.634], ["O", 0.08, 0.724, 0.697], ["Ta", 0.5613, 0.0856, 0.738], ["Y", 0.1211, 0.9429, 0.9342], ["Ta", 0.6536, 0.1405, 0.8305], ["O", 0.5179, 0.3089, 0.6793], ["Ta", 0.8795, 0.9874, 0.6623], ["O", 0.588, 0.0376, 0.9068], ["Y", 0.4184, 0.3351, 0.9341], ["Ta", 0.9758, 0.6939, 0.6616], ["O", 0.2827, 0.3148, 0.753], ["Ta", 0.1707, 0.1938, 0.7178], ["Ta", 0.4043, 0.732, 0.8219]]}, "definitions": "The barrier for holes is the channel's valence edge less the insulator's, and that for electrons is the insulator's conduction edge less the channel's. By our own rule, the glass's valence edge passes over one filled level for every 20 anions, which in oxides usually puts it 0.2 to 0.7 eV under the highest, and with nitrogen can put it further. Its conduction edge passes over up to as many empty levels that are spread over fewer than ten atoms.", "run_times": ["r²SCAN and HSE06 on the channel's crystal (8 atoms): 8 s on 16 vCPUs (Intel Xeon).", "melt, quench and vibrations of the glass with PET-MAD, 6 runs (99 atoms): 1,159 to 2,492 s each on 4 vCPUs (AMD EPYC, Intel Xeon).", "r²SCAN relaxation of the glass in the DFT code, 6 runs (99 atoms): 208 to 518 s each on 16 vCPUs (AMD EPYC, Intel Xeon).", "levels of the glass in the DFT code, once with HSE06 and twice with dielectric-dependent PBE0, 6 runs (99 atoms): 199 to 825 s each on 16 vCPUs (AMD EPYC, Intel Xeon).", "melt and quench of the insulator on the channel with PET-MAD, 10 runs (279 atoms): 1,349 to 1,879 s each on 16 vCPUs (AMD EPYC).", "r²SCAN relaxation of the stack in the DFT code, 10 runs (375 atoms): 204 to 418 s each on 16 vCPUs (AMD EPYC, Intel Xeon)."]}